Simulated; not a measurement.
{"formula": "Li2SO4", "space_group": "P2_1/c", "property": "dielectric response", "method": {"name": "r²SCAN perturbation theory, at 0 K", "program": "dft", "known_error": "In our tests against measurements, in r²SCAN, electronic permittivities of main-group and closed-shell compounds were typically 4% too high (65 crystals), and static ones under 20 were 4% off (85, mostly measured at room temperature)."}, "notes": ["The indices and the reflectance, at normal incidence, hold well below the gap and above the vibrations, and the polarisability is by Clausius and Mossotti's relation. A single permittivity is a mean over directions, and the single index and the reflectance follow from the mean electronic permittivity. The principal indices are listed lowest first, and the birefringence is their spread.", "Tensors have x along a and y in the plane of a and b, and a Born tensor is that of the atom at its site's listed position, with a row for each direction of the field. An element's sites are numbered in the structure's order.", "The listed frequencies are harmonic, at Γ and transverse, with each degenerate set given once. Stability away from Γ wasn't calculated.", "The remaining notes are on the crystal's structure and ground state.", "The gap in r²SCAN is typically 20 to 30% too narrow, by our tests."], "caution": "The crystal's structure or ground state is in some doubt; see the notes after the results.", "structure": {"cell": {"a": 8.441, "b": 4.949, "c": 8.208, "beta": 107.82}, "sites": [["Li", "4e", 0.1199, 0.0708, 0.2998], ["Li", "4e", 0.3713, 0.0762, 0.0621], ["S", "4e", 0.248, 0.5649, 0.1866], ["O", "4e", 0.1003, 0.0521, 0.7224], ["O", "4e", 0.2247, 0.6409, 0.6577], ["O", "4e", 0.2718, 0.0646, 0.5335], ["O", "4e", 0.3948, 0.5089, 0.3361]], "relaxed_in": "r²SCAN", "starting_structure": "a measured one from the Crystallography Open Database"}, "values": {"static_permittivity": 4.42, "electronic_permittivity": 2.19, "ionic_permittivity": 2.22, "refractive_index": 1.48, "principal_refractive_indices": [1.477, 1.482, 1.485], "birefringence": 0.008, "reflectance_below_the_gap": 0.038, "electronic_polarisability_Å3_per_formula_unit": 5.54, "static_permittivity_tensor": [[3.99, 0, 0.12], [0, 4.59, 0], [0.12, 0, 4.67]], "electronic_permittivity_tensor": [[2.18, 0, 0], [0, 2.2, 0], [0, 0, 2.2]], "born_charges_e": [{"site": "Li1", "mean": 1.07, "tensor": [[1.07, 0.11, -0.07], [-0.11, 1.08, 0], [0.05, -0.04, 1.05]]}, {"site": "Li2", "mean": 1.08, "tensor": [[1.08, -0.08, 0.06], [0.05, 1.08, -0.03], [-0.03, 0.06, 1.08]]}, {"site": "S", "mean": 3.36, "tensor": [[3.34, 0.01, 0.05], [-0.04, 3.35, -0.03], [0.02, 0.03, 3.37]]}, {"site": "O1", "mean": -1.39, "tensor": [[-1.98, 0.39, 0.17], [0.36, -1.2, -0.12], [0.13, -0.13, -0.98]]}, {"site": "O2", "mean": -1.36, "tensor": [[-0.99, -0.07, 0.08], [-0.07, -2.12, -0.14], [0.08, -0.13, -0.96]]}, {"site": "O3", "mean": -1.36, "tensor": [[-1.04, -0.26, 0.29], [-0.22, -1.25, 0.38], [0.3, 0.43, -1.79]]}, {"site": "O4", "mean": -1.4, "tensor": [[-1.47, 0.08, -0.59], [0.12, -0.95, 0.18], [-0.54, 0.17, -1.78]]}], "infrared_active_frequencies_cm-1": [108, 120, 125, 138, 140, 153, 156, 209, 259, 344, 355, 378, 379, 385, 391, 407, 417, 428, 435, 445, 450, 465, 467, 535, 544, 602, 612, 643, 652, 662, 668, 1009, 1011, 1101, 1124, 1126, 1134, 1139, 1185], "permittivity_that_each_adds": [0.0, 0.05, 0.02, 0.04, 0.01, 0.02, 0.07, 0.0, 0.0, 0.0, 0.27, 0.28, 0.07, 0.01, 0.06, 0.3, 0.14, 0.12, 0.05, 0.0, 0.16, 0.1, 0.0, 0.0, 0.0, 0.01, 0.01, 0.04, 0.01, 0.02, 0.01, 0.0, 0.0, 0.12, 0.05, 0.1, 0.01, 0.07, 0.0], "other_optical_frequencies_cm-1": [75, 84, 90, 98, 114, 125, 139, 143, 167, 181, 223, 239, 325, 333, 362, 363, 381, 403, 408, 425, 427, 438, 457, 463, 468, 522, 523, 529, 610, 617, 644, 651, 661, 667, 1007, 1012, 1112, 1119, 1123, 1146, 1192, 1203], "highest_polar_longitudinal_frequency_cm-1": 1227}, "measured": ["Measured: highest zone-centre phonon 1194 cm⁻¹ (Raman).", "Measured: refractive index 1.465 (at 589 nm, sodium D line).", "Measured: refractive index 1.465 (monoclinic, at 589 nm, 298 K).", "Measured: size of the birefringence 0.01 (at 589 nm)."], "ground_state": {"method": "r²SCAN", "program": "dft", "energy_above_hull_meV_per_atom": 0, "magnetic_order": "none"}, "notes_on_the_results": {"notes": ["Of the 2.22 that the ions add to the mean permittivity, 0.30 comes from the vibration at 407 cm⁻¹ (kinetic energy 84% Li and 14% O), 0.28 from that at 378 cm⁻¹ (80% Li and 18% O) and 0.27 from that at 355 cm⁻¹ (88% Li and 12% O). The polar vibrations' mean frequency, weighted by what each adds and taken over inverse squares, is 363 cm⁻¹. That leaves out those under 138 cm⁻¹, which together add only 0.07.", "The lowest optical vibration's kinetic energy is 68% O and 25% S, and the highest one's 56% O and 44% S.", "The structure's symmetry forbids piezoelectricity.", "The remaining notes are on the crystal's structure and ground state.", "Only estimates put some other structures of this formula higher, so one may still be lower. They rest partly on a stored DFT result in the DFT code's r²SCAN+rVV10, shifted by a fit to the scale of the DFT code's r²SCAN, and partly on a structure that a learned potential relaxed, and DFT didn't."]}, "run_times": {"this_property": ["r²SCAN DFPT Γ-point phonons, permittivity and Born charges with their ground state (28 atoms, 32 k-points, further k-points of its own for the field's response): 43 s on 16 vCPUs (AMD EPYC)."]}}